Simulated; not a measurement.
{"formula": "NbPS", "space_group": "Immm", "property": "barrier to an atom's migration", "of": {"atom": "S", "mechanism": "vacancy", "path": "the easiest"}, "method": {"name": "r²SCAN in a supercell, on paths from nudged elastic bands in the learned potential PET-MAD", "program": "The DFT code, with UPET 0.3.1 and ASE 3.30 for the paths", "known_error": ""}, "notes": ["The barrier is the least energy, above the lowest form of one isolated vacancy, at which the hops that were found join into an endless path. The energy to make the vacancy, its binding to other defects, and zero-point motion are left out.", "The supercell has 54 atoms and repeats every 10.5 Å, with the crystal's lattice held. The vacancy is neutral, since the crystal is a metal.", "The potential's own figures and the size corrections come from structures that the learned potential PET-MAD relaxed and DFT didn't. The potential was trained on r²SCAN.", "Each energy has its own size correction, for the strain between the defect and its periodic copies, which the potential finds in a cell of 324 atoms.", "The search follows a limited number of forms and hops, and can miss a lower path.", "Fixed settings of the search for hops, unless a run says otherwise: BFGS relaxes the defect's forms to 0.015 eV/Å or for 150 steps, whichever comes first. Each hop is first relaxed halfway along, in up to 5 of the roomiest ways past the atoms in between. Only hops that may bear on a barrier, and a few more, get a band, by one of those ways. Another way gets one only if its middle lies below that band's top, so a lower way can be missed. A band starts with 5 to 9 images between its ends, and has springs of 1 eV/Å² and the improved tangent. FIRE moves it to 0.3 eV/Å or for 25 steps, and then, with its top image climbing and looser limits for the others, to 0.04 eV/Å or for 80 steps. A band that passes a resting place is split there. A top image that hasn't settled is then moved on its own, by BFGS. A hop is given up if its ends relax to other places, if over 0.12 eV/Å is left on its top image, or if an atom jumps over 2.2 Å between images. In a larger cell BFGS relaxes each form and saddle to 0.01 eV/Å or for 110 steps, with a saddle kept from moving along its unstable mode, or along its band if none is found. It counts as lost there if its fastest atom's distance to one of its 4 nearest neighbours changes by over 0.3 Å. Any band still running 120 minutes into the search is stopped, and so is any relaxation at 180 minutes.", "Fixed settings of the denser bands in PET-MAD: up to 12 hops that still have no saddle, and may decide the easiest path or the barrier that was asked for, get such bands from two starts, and keep the lower. Those have 7 to 35 images between their ends, whatever number the run has set, and springs of 5 eV/Å². FIRE moves them whole for up to 250 steps, and only then do their top images climb, by BFGS. They are given up 220 minutes into the search, and in this potential the search's other two limits on time are 180 minutes longer than usual.", "Fixed settings of DFT's correction of a hop: it takes up to 10 quasi-Newton steps, which start from the potential's force constants and move no atom over 0.2 Å. They end once the next is predicted to change the energy by under 0.02 eV, or 0.06 after the last that is allowed, and that change is added. A saddle whose first forces reach 0.15 eV/Å (rms) is also tested by a step off it, if any step is left."], "values": {"barrier_eV": 1.52, "path_crosses_the_crystal": "in the ab plane", "hops_calculated_in_DFT": [{"between": "two S sites", "length_Å": 3.06, "saddle_above_the_lowest_form_eV": 1.52}], "neighbours_of_the_moving_atom": {"at_the_limiting_saddle": "2 Nb at 2.30 Å and 2 P at 3.16 Å", "nearest_other_atom_there": "S at 2.97 Å", "nearest_Nb_there_had_they_not_moved": "2.11 Å", "nearest_Nb_when_it_is_on_its_lattice_site": "4 at 2.61 Å"}, "size_correction_in_the_barrier_eV": 0.02, "by_the_learned_potential_alone": {"barrier_eV": 1.62, "energies_along_the_limiting_hop_without_size_correction_eV": [0.0, 0.5, 1.27, 1.6, 1.27, 0.51, 0.0], "limiting_hop_bows_by_Å": 0.1}}, "structure": {"cell": {"a": 3.494, "b": 4.715, "c": 11.91}, "sites": [["Nb", "4i", 0, 0, 0.3774], ["P", "4g", 0, 0.2378, 0], ["S", "4j", 0.5, 0, 0.2136]], "relaxed_in": "r²SCAN", "starting_structure": "a measured one from the Crystallography Open Database"}, "ground_state": {"method": "r²SCAN", "program": "dft", "energy_above_hull_meV_per_atom": 42, "magnetic_order": "none"}, "notes_on_the_results": {"notes": ["On the potential's vacancy and saddle, r²SCAN found forces of 0.25 eV/Å (rms). Relaxing them in r²SCAN moved atoms by up to 0.09 Å. That took 1 step for the vacancy and 2 steps for the saddle.", "Of 5 candidate hops, the potential has a finished band for 1. The search dropped 3 of the 5 beforehand, for lying over about 5 eV halfway or for sliding to another resting place. Those with no finished band include one of 3.49 Å along a, whose roughly relaxed middle lies at 2.90 eV.", "No barrier is given for all three directions, since the search in the learned potential found no path in all three directions among the hops of up to 6.3 Å that it screened. It dropped 3 of those, for lying over about 5 eV halfway or for sliding to another resting place. Longer hops weren't tried.", "In the supercell the potential has 1.60 eV for the saddle that limits its own easiest path, and on the same structures, with no atom moved, a second potential, PET-OMat, has 1.54 eV."]}, "run_times": {"this_property": ["The learned potential PET-MAD, relaxations and nudged elastic bands for a vacancy's hops, then single points of the smaller cell in PET-OMat (53 atoms, at least 1 path, minima and saddles relaxed again with 323 atoms): 76 s on 16 vCPUs (AMD EPYC).", "The learned potential PET-MAD, finite-difference Hessian to precondition DFT's steps, 2 runs (53 atoms): 37 to 39 s each on 4 vCPUs (AMD EPYC).", "r²SCAN single point, 6 runs (53 atoms, 72 k-points): 28 to 87 s each on 16 vCPUs (AMD EPYC), summing to 5.5 min.", "Together these used 1.9 vCPU-hours."]}}